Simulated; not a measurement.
{"material": "amorphous Ge₈Se₅₂Te₄₀", "nominal_atomic_percent": {"Ge": 8.0, "Se": 52.0, "Te": 40.0}, "how_its_cells_were_made": "A learned potential (a NEP) cooled 6 melts of about 100 atoms (starting temperature 1200 K) at 0.7 K/ps, under 0.3 GPa, and another, PET-MAD, annealed them. VASP, in r²SCAN+rVV10 without spin, then relaxed each glass's atoms and volume at 0 K. The melts were cooled under a load, which was chosen to bring six trial glasses near their measured densities. So fast a quench leaves more disorder than a real glass has, and the composition may really crystallise or unmix.", "cells": 6, "density": {"method": "The volume that VASP's r²SCAN+rVV10 gave after the learned potential's quench.", "known_error": "It was about 4% under the measured density in 32 chalcogenide glasses and films.", "g_per_cm3": 4.92}, "thermal_conductivity": {"method": "Calculated by the harmonic theory of Allen and Feldman, in r²SCAN+rVV10 without spin, by our plane-wave PAW DFT code. That relaxed each cell's atoms again at its volume, to 0.003 eV/Å, and found its force constants by perturbation theory, at 300 eV and Γ. They were interpolated to 4×4×4 wavevectors, with the long-ranged forces of the Born charges. Those forces are left out in cells 1, 4, 5 and 6, where the filled and empty levels at that k-point, which may be a defect's, lie within 0.5 eV, and the levels there are smeared by 0.05 eV. A mode's diffusivity sums its couplings to the others by the heat flux, and we gave that sum's delta function a Gaussian's standard deviation of 0.3 to 0.31 meV, which is four spacings of the lower half of the modes. The modes have Bose–Einstein statistics, and the structure is frozen at every temperature. Anharmonicity, the long free paths of sound waves, any electrons' heat and a film's interfaces are left out.", "known_error": "It usually reads low, and it failed its check on changes. For about 35 chalcogenide glasses and films at room temperature, it gave a median of about 0.75 of the measured value, and 0.6 to 1.15 for eight in ten. Most bulk selenides read about 0.7, as did Ge₂Sb₂Te₅, the best-measured film, while one laboratory's films and two Te-rich glasses mostly read high. It followed the changes among bulk Ge–Ga–Se glasses, but among like tellurides it did worse than assuming none. Other temperatures are unchecked, and many such glasses soften or crystallise below 600 K.", "numerical_tests": "In tests on about ten chalcogenide cells, another k-point moved the value at 300 K by up to 4%, and the recommended 500 eV by about 1% at most. Leaving out the Born charges' forces lowered it by 2 to 6%. VASP's force constants, with our own sum, gave 7% more in one cell. Twice the atoms moved GeSe₂'s by −1 ± 3%.", "cautions": ["Some of these results are doubtful; see the notes after them."], "at_300_k_w_per_m_k": 0.133, "its_standard_error_over_the_cells": 0.002, "by_cell_at_300_k_w_per_m_k": {"1": 0.132, "2": 0.132, "3": 0.13, "4": 0.141, "5": 0.136, "6": 0.126}, "thermal_diffusivity_at_300_k_mm2_per_s": 0.11, "by_temperature_w_per_m_k": {"100 K": 0.125, "150 K": 0.13, "200 K": 0.131, "250 K": 0.132, "300 K": 0.133, "400 K": 0.133, "500 K": 0.133, "600 K": 0.134}, "notes_on_the_results": {"cautions": ["In cells 1 and 3, some interpolated modes away from Γ are imaginary, and are left out."]}}, "minimum_thermal_conductivity": {"method": "Cahill and Pohl's formula, for comparison, with the speeds of sound from Voigt's averages of VASP's r²SCAN+rVV10 elastic constants. For those a learned potential proposed how the ions follow a strain.", "known_error": "It reads high. For about 35 chalcogenides, the value at 300 K was a median 1.3 times the measured one, and 1.1 to 2.1 for eight in ten. Such cells' Young's moduli average about 14% under the measured ones, so the speeds are probably a little low.", "longitudinal_and_transverse_speeds_km_per_s": [2.07, 1.1], "at_300_k_w_per_m_k": 0.23, "at_high_temperature_w_per_m_k": 0.23}, "thermodynamics": {"method": "Our harmonic sums over the same r²SCAN+rVV10 modes of our DFT code, at constant volume.", "known_error": "They weren't checked against measurements. They leave out anharmonicity, expansion, the glass transition and the configurational entropy.", "heat_capacity_j_per_g_k": {"100 K": 0.196, "150 K": 0.223, "200 K": 0.235, "250 K": 0.242, "300 K": 0.246, "400 K": 0.249, "500 K": 0.251, "600 K": 0.252}, "vibrational_entropy_at_300_k_j_per_k_and_mole_of_atoms": 46.6, "zero_point_energy_mev_per_atom": 21.6}, "vibrations": {"method": "Our sums over the same harmonic r²SCAN+rVV10 modes and Allen–Feldman diffusivities of our DFT code, with the cells pooled. A participation ratio is 1 where all atoms share a mode's energy equally.", "known_error": "They weren't checked against measurements. In four cells of various glasses, VASP's wavenumbers agreed within about 5 cm⁻¹ (root mean square). So small a cell describes the lowest band poorly, and overstates a localised mode's participation ratio.", "columns": ["per cent of the modes", "their mean diffusivity in mm²/s", "per cent of the conductivity at 300 K", "their mean participation ratio at Γ", "per cent of the infrared intensity at Γ, by the Born charges of cells 2 and 3"], "by_wavenumber_per_cm": {"0 to 20": [4.2, 0.41, 16.3, 0.41, 0.9], "20 to 40": [11.6, 0.258, 28.0, 0.48, 3.0], "40 to 60": [13.5, 0.179, 22.7, 0.46, 5.7], "60 to 80": [13.0, 0.126, 15.3, 0.43, 6.4], "80 to 100": [11.7, 0.09, 9.8, 0.38, 8.9], "100 to 120": [8.2, 0.05, 3.8, 0.25, 6.4], "120 to 140": [3.7, 0.022, 0.8, 0.12, 9.1], "140 to 160": [4.1, 0.017, 0.6, 0.09, 9.1], "160 to 180": [5.2, 0.016, 0.7, 0.09, 10.9], "180 to 200": [6.2, 0.017, 1.0, 0.1, 5.9], "200 to 220": [5.9, 0.01, 0.5, 0.07, 5.4], "220 to 240": [3.2, 0.005, 0.1, 0.04, 7.3], "240 to 260": [3.4, 0.005, 0.1, 0.05, 7.3], "260 to 280": [3.3, 0.005, 0.2, 0.05, 6.7], "280 to 300": [2.1, 0.003, 0.1, 0.04, 5.2], "300 to 320": [0.5, 0.011, 0.0, 0.04, 1.6], "320 to 340": [0.1, 0.0, 0.0, 0.04, 0.2]}}, "run_times": ["r²SCAN+rVV10 relaxation, perturbation theory and Allen–Feldman sums in our DFT code, 4 runs (100 atoms): 2,716 to 3,217 s each on 16 vCPUs (AMD EPYC, Intel Xeon).", "r²SCAN+rVV10 relaxation, perturbation theory with a field and Allen–Feldman sums in our DFT code, 2 runs (100 atoms): 3,346 to 3,408 s each on 16 vCPUs (AMD EPYC)."]}